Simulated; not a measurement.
{"material": "TaC on InAlAs₂(001)", "family": "semiconductors under one contact", "design": {"semiconductor": "InAlAs2", "face": "(001)", "contact": "TaC"}, "name": "TaC on InAlAs₂(001)", "semiconductor": "InAlAs2", "semiconductor_face": "(001)", "contact": "TaC", "contact_structure": "rock salt", "contact_space_group": "Fm-3m", "spin": "none, so any magnetic order is left out", "terminating_element": null, "segregated_element": null, "method": "Periodic cells of alternating semiconductor and contact, each with two interfaces and its own orientation of the contact, which takes the strain. The learned potential PET-MAD chose each cell's endings and arrangement. Our DFT code then relaxed all but the semiconductor's middle in r²SCAN (PAW, 480 eV). A barrier joins r²SCAN's Fermi level to the bulk's HSE06 band edges through the electrostatic potential in that middle, with spin–orbit coupling in the valence edge. It and the interface energy are means of the cell's two interfaces. The interface energy is against the bulk semiconductor and the strained contact, whose strain energy is the learned potential's, at the chemical potentials given, which are in the middle of any range that is left free, and against the pure element for any added atoms. That with no reservoir has each cell at the potentials that favour it least, of those that the two crystals allow with the difference between the two mixed elements held as given. A relaxation has settled once its forces are under 0.12 eV/Å and the next step promises under 0.03 eV, or once they are under 0.35 eV/Å and two steps have gained under 0.03 eV.", "check_against_measurements": {"summary": "The calculated electron barriers were compared with 84 published values, for cleanly laid metals and a few silicides on 16 semiconductors, and their difference between two semiconductors under one contact was 0.42 eV off (root mean square), or 0.38 eV without two partly finished cases. Diamond, SiC, GaN and ZnO were then set aside, as their barriers had been 0.6 to 1.2 eV off in separate checks of changing the contact, and on the other eleven it was 0.30 eV off, against 0.58 eV for predicting none, with barriers that were 0.16 eV too low on average, and nearly 0.4 eV on ZnS, ZnTe and CdTe. The difference between two contacts on one III–V crystal was worse than predicting none, and so was that between two nitrides or other such compounds on Si or Ge. On Ge, counting a later comparison, six of the seven contacts that were calculated under 0.35 eV measure 0.49 to 0.60. The ordered alloys, InAs, GaSb, AlSb, AlP, BP, BAs, BeTe, CdSe, the polar faces of CdS, compound contacts on any of these but Si and Ge, hole barriers, interface energies and the effect of changing the face are unchecked.", "properties": {"electron barrier": {"bar": "missed, with an error in a change of 0.42 eV, against a bar of 0.40 and 1.50 for predicting no change, once two partly finished cases are counted", "least_change_taken_as_resolved": "0.45 eV"}}, "failed": {"a barrier's change between two contacts on one III–V crystal": "an error in a change of 0.22 eV, against a bar of 0.40 and 0.17 for predicting no change", "a barrier's change between two nitrides or other such compounds on Si or Ge": "an error in a change of 0.36 eV, against a bar of 0.40 and 0.26 for predicting no change"}}, "notes": ["arsenic's chemical potential is against its layers as r²SCAN relaxed them, which lie much further apart than in grey arsenic", "every interface is clean and at 0 K; the search lets the outer 3 to 4 Å of each crystal mix, which for a reactive metal can take up most or all of the contact, as that may be only 11 Å thick", "the search is short and can miss the lowest arrangement, and the barriers have no image lowering or band bending", "the k-mesh is shifted to leave out the zone's centre, so states at a band's very edge aren't sampled; a negative barrier means that the Fermi level lies in the band, and its size is rough", "VASP supplied the band edges' small steps from the k-mesh to the true extrema, and the spin–orbit shift", "the two mixed elements' chemical potentials differ as the energies of formation of InAs and AlAs do, or as nearly as the contact allows", "InAlAs₂ is an ordered crystal, which stands for the alloy with equal parts"], "caution": "Some of these results are doubtful; see the notes after them.", "electron_barrier_eV": 0.61, "hole_barrier_eV": 0.75, "hse06_band_gap_eV": 1.36, "interface_energy_J_per_m2": 1.32, "interface_energy_with_no_reservoir_J_per_m2": 2.07, "values_are": "means over the cells", "cells_without_a_result": 0, "barrier_standard_error_eV": 0.1, "barrier_standard_error_is": "from the 0.14 eV by which such a contact's cells usually scatter", "chemical_potentials_against_the_elements_eV": {"In": -0.37, "Al": -0.85, "As": -0.37, "Ta": -0.74, "C": -0.74}, "cells": [{"contact_face": "(111)", "contact_strains_percent": [3.6, -3.3], "area_angstrom2": 103.6, "formula": "C60Al24As56In24Ta72", "electron_barrier_eV": 0.64, "hole_barrier_eV": 0.72, "interface_energy_J_per_m2": 1.22, "k_mesh": [4, 2, 1], "largest_force_eV_per_angstrom": 0.064, "relaxation_settled": true, "thickest_mixed_layer_angstrom": 0.0, "contact_atoms": 132, "contact_atoms_over_3.6_angstrom_from_the_semiconductors": 96, "structure_from_the_learned_potential": {"lattice_angstrom": [[4.156, 8.311, 0.0], [-8.311, 8.311, 0.0], [-3.607, 2.416, 40.24]], "species": ["Ta", "Ta", "Ta", "Ta", "Ta", "Ta", "Ta", "Ta", "Ta", "Ta", "Ta", "Ta", "C", "C", "C", "C", "C", "C", "C", "C", "C", "C", "C", "C", "Ta", "Ta", "Ta", "Ta", "Ta", "Ta", "Ta", "Ta", "Ta", "Ta", "Ta", "Ta", "As", "As", "As", "As", "As", "As", "As", "In", "In", "In", "In", "In", "As", "As", "As", "As", "As", "In", "As", "Al", "Al", "Al", "Al", "Al", "Al", "As", "As", "As", "As", "As", "As", "In", "In", "In", "In", "In", "In", "As", "As", "As", "As", "As", "As", "Al", "Al", "Al", "Al", "Al", "Al", "As", "As", "As", "As", "As", "As", "In", "In", "In", "In", "In", "In", "As", "As", "As", "As", "As", "As", "Al", "Al", "Al", "Al", "Al", "Al", "As", "As", "As", "As", "As", "As", "In", "In", "In", "In", "In", "In", "As", "As", "As", "As", "As", "As", "Al", "Al", "Al", "Al", "Al", "Al", "As", "As", "As", "As", "As", "As", "As", "Ta", "Ta", "Ta", "Ta", "Ta", "Ta", "Ta", "Ta", "Ta", "Ta", "Ta", "Ta", "C", "C", "C", "C", "C", "C", "C", "C", "C", "C", "C", "C", "Ta", "Ta", "Ta", "Ta", "Ta", "Ta", "Ta", "Ta", "Ta", "Ta", "Ta", "Ta", "C", "C", "C", "C", "C", "C", "C", "C", "C", "C", "C", "C", "Ta", "Ta", "Ta", "Ta", "Ta", "Ta", "Ta", "Ta", "Ta", "Ta", "Ta", "Ta", "C", "C", "C", "C", "C", "C", "C", "C", "C", "C", "C", "C", "Ta", "Ta", "Ta", "Ta", "Ta", "Ta", "Ta", "Ta", "Ta", "Ta", "Ta", "Ta", "C", "C", "C", "C", "C", "C", "C", "C", "C", "C", "C", "C"], "cartesian_positions_angstrom": [[-0.06, 8.543, -16.319], [-1.831, 11.337, -16.307], [-2.819, 3.006, -16.303], [3.077, 8.563, -16.291], [-3.514, 14.113, -16.293], [-1.445, 5.75, -16.301], [1.662, 5.782, -16.294], [-4.582, 5.811, -16.281], [-4.918, 11.303, -16.269], [-3.226, 8.555, -16.259], [0.276, 2.998, -16.252], [-6.303, 8.559, -16.246], [0.065, 6.646, -15.042], [1.789, 3.966, -15.02], [-1.297, 3.933, -15.008], [1.485, 9.472, -15.022], [-1.661, 9.472, -15.002], [3.169, 6.734, -15.006], [-3.047, 6.721, -14.993], [-0.304, 12.249, -15.015], [-3.415, 12.23, -14.986], [-6.176, 6.762, -14.945], [-4.812, 9.485, -14.932], [0.378, 1.203, -14.914], [-1.491, 7.62, -13.882], [1.542, 7.651, -13.903], [-0.144, 10.416, -13.892], [-4.983, 13.2, -13.881], [-2.93, 4.872, -13.874], [-3.203, 10.379, -13.818], [-1.894, 13.218, -13.853], [-3.653, 16.014, -13.76], [-1.27, 2.149, -13.744], [-6.379, 10.447, -13.785], [0.211, 4.826, -13.729], [-4.628, 7.656, -13.689], [-1.548, 11.374, -11.982], [-2.72, 8.334, -11.774], [-6.228, 8.582, -11.853], [-1.522, 4.249, -11.774], [2.836, 8.37, -11.793], [-4.529, 5.666, -11.88], [2.157, 4.078, -11.773], [0.717, 6.472, -11.321], [-3.544, 14.362, -11.252], [-1.999, 2.121, -10.274], [-6.258, 10.433, -9.995], [-2.173, 10.168, -9.796], [0.048, 6.313, -8.764], [-4.546, 14.498, -8.788], [0.114, 10.398, -8.587], [-4.248, 10.371, -8.363], [-0.056, 2.077, -8.527], [-2.417, 6.212, -9.767], [-4.654, 6.261, -8.54], [-0.006, 12.576, -7.227], [-4.182, 8.182, -7.123], [-4.142, 12.609, -7.281], [0.022, -0.137, -7.36], [0.045, 4.215, -7.292], [0.099, 8.312, -7.261], [-2.086, 12.46, -5.898], [-6.291, 8.303, -5.878], [-6.22, 12.489, -5.913], [2.146, 8.291, -5.913], [-2.046, 4.181, -5.936], [-2.014, 8.307, -5.922], [-2.078, 10.389, -4.298], [-6.233, 6.233, -4.298], [-6.233, 10.389, -4.298], [2.078, 6.233, -4.298], [2.078, 10.389, -4.298], [-2.078, 6.233, -4.298], [0.0, 10.389, -2.695], [-4.156, 6.233, -2.695], [-4.156, 10.389, -2.695], [-4.156, 14.545, -2.695], [0.0, 2.078, -2.695], [0.0, 6.233, -2.695], [0.0, 12.467, -1.348], [-4.156, 8.311, -1.348], [-4.156, 12.467, -1.348], [0.0, 0.0, -1.348], [0.0, 4.156, -1.348], [0.0, 8.311, -1.348], [-2.078, 12.467, 0.0], [-6.233, 8.311, 0.0], [-6.233, 12.467, 0.0], [2.078, 8.311, 0.0], [-2.078, 4.156, 0.0], [-2.078, 8.311, 0.0], [-2.078, 10.389, 1.603], [-6.233, 6.233, 1.603], [-6.233, 10.389, 1.603], [2.078, 6.233, 1.603], [2.078, 10.389, 1.603], [-2.078, 6.233, 1.603], [0.0, 10.389, 3.206], [-4.156, 6.233, 3.206], [-4.156, 10.389, 3.206], [-4.156, 14.545, 3.206], [0.0, 2.078, 3.206], [0.0, 6.233, 3.206], [0.0, 12.467, 4.554], [-4.156, 8.311, 4.554], [-4.156, 12.467, 4.554], [0.0, 0.0, 4.554], [0.0, 4.156, 4.554], [0.0, 8.311, 4.554], [-2.113, 12.599, 5.924], [-6.234, 8.322, 5.965], [-6.216, 12.479, 5.98], [2.099, 8.22, 5.839], [-2.067, 4.055, 5.846], [-2.1, 8.354, 5.901], [-2.183, 6.166, 7.325], [-1.858, 1.946, 7.408], [-2.051, 10.502, 7.444], [2.216, 6.275, 7.608], [-6.228, 10.395, 7.611], [-2.377, 14.628, 7.679], [-0.103, 6.175, 8.869], [0.151, 10.281, 8.843], [-4.223, 5.996, 8.972], [-4.051, 10.421, 9.2], [0.019, 1.913, 9.275], [-4.282, 14.651, 9.551], [-4.006, 8.145, 10.067], [-0.294, 8.245, 10.127], [-0.012, 4.145, 10.212], [-3.872, 3.938, 10.302], [4.059, 8.405, 11.146], [-4.034, 11.257, 11.553], [-2.218, 7.888, 11.718], [-1.913, 4.396, 11.732], [1.787, 4.44, 11.786], [-2.744, 13.622, 11.81], [1.365, 7.961, 11.797], [-5.65, 8.196, 11.798], [-1.036, 10.946, 11.856], [-0.642, 9.001, 13.621], [-3.832, 9.028, 13.677], [-0.285, 3.501, 13.702], [-2.051, 6.212, 13.693], [-5.265, 6.269, 13.709], [-3.452, 3.474, 13.728], [1.114, 6.192, 13.749], [2.516, 8.972, 13.779], [-6.961, 9.012, 13.787], [-4.144, 14.514, 13.802], [-2.457, 11.801, 13.804], [-5.53, 11.746, 13.88], [-3.653, 7.175, 14.842], [0.862, 9.94, 14.856], [-0.527, 7.152, 14.853], [-2.26, 9.905, 14.862], [-0.886, 12.71, 14.9], [-6.792, 7.171, 14.916], [-1.896, 4.383, 14.918], [2.554, 7.185, 14.945], [-0.193, 1.682, 14.949], [-5.396, 9.906, 14.952], [-4.031, 12.726, 14.992], [1.182, 4.379, 14.999], [-2.127, 8.092, 16.151], [-3.513, 5.342, 16.155], [-1.798, 2.558, 16.184], [-5.234, 8.086, 16.185], [-0.758, 10.843, 16.187], [-0.417, 5.337, 16.193], [0.943, 8.12, 16.191], [-2.468, 13.638, 16.228], [-3.847, 10.834, 16.232], [-4.226, 16.418, 16.243], [-5.63, 13.655, 16.253], [-6.993, 10.85, 16.253], [-3.712, 9.019, 17.498], [-1.997, 6.272, 17.49], [-0.273, 3.499, 17.51], [-6.828, 9.02, 17.516], [-5.092, 6.263, 17.501], [-3.385, 3.504, 17.486], [2.497, 9.04, 17.502], [-4.065, 14.584, 17.516], [-2.328, 11.805, 17.503], [-0.62, 9.038, 17.494], [1.106, 6.285, 17.512], [-5.446, 11.805, 17.518], [-6.684, 7.207, 18.821], [-0.799, 12.745, 18.807], [0.925, 9.979, 18.797], [2.652, 7.21, 18.822], [-3.919, 12.748, 18.819], [-2.188, 9.975, 18.807], [-0.466, 7.212, 18.802], [1.266, 4.435, 18.824], [-5.31, 9.978, 18.818], [-3.568, 7.206, 18.8], [-1.852, 4.44, 18.806], [-0.121, 1.663, 18.82], [-5.156, 8.149, 20.088], [-3.427, 5.377, 20.083], [-1.703, 2.606, 20.074], [-4.119, 16.454, 20.084], [-2.385, 13.686, 20.082], [-0.655, 10.915, 20.078], [1.069, 8.149, 20.079], [-5.507, 13.683, 20.081], [-3.774, 10.916, 20.084], [-2.043, 8.149, 20.088], [-0.317, 5.378, 20.077], [-6.896, 10.913, 20.084], [-3.973, 14.621, 21.353], [-2.234, 11.858, 21.342], [-0.503, 9.089, 21.352], [1.222, 6.316, 21.347], [-5.36, 11.854, 21.352], [-3.623, 9.091, 21.345], [-1.886, 6.314, 21.351], [-0.172, 3.547, 21.354], [-6.742, 9.085, 21.363], [-5.009, 6.316, 21.344], [-3.274, 3.544, 21.354], [2.609, 9.087, 21.352], [-6.609, 7.253, 22.656], [-0.7, 12.8, 22.654], [1.035, 10.03, 22.661], [2.754, 7.258, 22.655], [-3.827, 12.795, 22.66], [-2.08, 10.03, 22.654], [-0.349, 7.25, 22.663], [1.357, 4.48, 22.657], [-5.223, 10.027, 22.669], [-3.471, 7.244, 22.652], [-1.754, 4.486, 22.668], [-0.033, 1.728, 22.666]]}, "structure_relaxed_in_r2scan": {"lattice_angstrom": [[4.156, 8.311, 0.0], [-8.311, 8.311, 0.0], [-3.683, 2.367, 40.34]], "species": ["Ta", "Ta", "Ta", "Ta", "Ta", "Ta", "Ta", "Ta", "Ta", "Ta", "Ta", "Ta", "C", "C", "C", "C", "C", "C", "C", "C", "C", "C", "C", "C", "Ta", "Ta", "Ta", "Ta", "Ta", "Ta", "Ta", "Ta", "Ta", "Ta", "Ta", "Ta", "As", "As", "As", "As", "As", "As", "As", "In", "In", "In", "In", "In", "As", "As", "As", "As", "As", "In", "As", "Al", "Al", "Al", "Al", "Al", "Al", "As", "As", "As", "As", "As", "As", "In", "In", "In", "In", "In", "In", "As", "As", "As", "As", "As", "As", "Al", "Al", "Al", "Al", "Al", "Al", "As", "As", "As", "As", "As", "As", "In", "In", "In", "In", "In", "In", "As", "As", "As", "As", "As", "As", "Al", "Al", "Al", "Al", "Al", "Al", "As", "As", "As", "As", "As", "As", "In", "In", "In", "In", "In", "In", "As", "As", "As", "As", "As", "As", "Al", "Al", "Al", "Al", "Al", "Al", "As", "As", "As", "As", "As", "As", "As", "Ta", "Ta", "Ta", "Ta", "Ta", "Ta", "Ta", "Ta", "Ta", "Ta", "Ta", "Ta", "C", "C", "C", "C", "C", "C", "C", "C", "C", "C", "C", "C", "Ta", "Ta", "Ta", "Ta", "Ta", "Ta", "Ta", "Ta", "Ta", "Ta", "Ta", "Ta", "C", "C", "C", "C", "C", "C", "C", "C", "C", "C", "C", "C", "Ta", "Ta", "Ta", "Ta", "Ta", "Ta", "Ta", "Ta", "Ta", "Ta", "Ta", "Ta", "C", "C", "C", "C", "C", "C", "C", "C", "C", "C", "C", "C", "Ta", "Ta", "Ta", "Ta", "Ta", "Ta", "Ta", "Ta", "Ta", "Ta", "Ta", "Ta", "C", "C", "C", "C", "C", "C", "C", "C", "C", "C", "C", "C"], "cartesian_positions_angstrom": [[-0.07, 8.561, -16.341], [-1.822, 11.308, -16.345], [-2.835, 2.98, -16.33], [3.058, 8.551, -16.316], [-3.549, 14.109, -16.315], [-1.437, 5.757, -16.34], [1.668, 5.78, -16.322], [-4.573, 5.776, -16.308], [-4.912, 11.319, -16.326], [-3.201, 8.547, -16.302], [0.289, 2.993, -16.284], [-6.305, 8.541, -16.275], [0.059, 6.664, -15.074], [1.797, 3.957, -15.044], [-1.292, 3.936, -15.049], [1.469, 9.47, -15.054], [-1.672, 9.466, -15.04], [3.154, 6.724, -15.016], [-3.028, 6.713, -15.035], [-0.291, 12.232, -15.077], [-3.419, 12.244, -15.038], [-6.174, 6.743, -14.997], [-4.796, 9.49, -14.993], [0.392, 1.206, -14.984], [-1.501, 7.627, -13.914], [1.535, 7.644, -13.914], [-0.163, 10.42, -13.933], [-4.997, 13.189, -13.887], [-2.93, 4.858, -13.914], [-3.206, 10.412, -13.874], [-1.883, 13.193, -13.911], [-3.653, 16.018, -13.803], [-1.261, 2.116, -13.819], [-6.372, 10.426, -13.818], [0.2, 4.837, -13.759], [-4.642, 7.647, -13.773], [-1.506, 11.404, -11.97], [-2.701, 8.268, -11.747], [-6.208, 8.57, -11.872], [-1.541, 4.274, -11.801], [2.817, 8.495, -11.825], [-4.545, 5.64, -11.89], [2.112, 4.055, -11.788], [0.706, 6.488, -11.319], [-3.577, 14.364, -11.285], [-2.009, 2.193, -10.21], [-6.225, 10.424, -10.003], [-2.164, 10.141, -9.818], [-0.024, 6.315, -8.762], [-4.573, 14.49, -8.824], [0.09, 10.4, -8.541], [-4.23, 10.359, -8.353], [-0.021, 2.075, -8.513], [-2.47, 6.257, -9.79], [-4.683, 6.24, -8.506], [-0.014, 12.569, -7.201], [-4.182, 8.168, -7.115], [-4.138, 12.604, -7.299], [0.024, -0.152, -7.368], [0.044, 4.214, -7.285], [0.085, 8.303, -7.249], [-2.098, 12.456, -5.882], [-6.293, 8.308, -5.87], [-6.211, 12.494, -5.913], [2.145, 8.288, -5.913], [-2.043, 4.173, -5.922], [-2.019, 8.307, -5.906], [-2.078, 10.389, -4.298], [-6.233, 6.233, -4.298], [-6.233, 10.389, -4.298], [2.078, 6.233, -4.298], [2.078, 10.389, -4.298], [-2.078, 6.233, -4.298], [0.0, 10.389, -2.695], [-4.156, 6.233, -2.695], [-4.156, 10.389, -2.695], [-4.156, 14.545, -2.695], [0.0, 2.078, -2.695], [0.0, 6.233, -2.695], [0.0, 12.467, -1.348], [-4.156, 8.311, -1.348], [-4.156, 12.467, -1.348], [0.0, 0.0, -1.348], [0.0, 4.156, -1.348], [0.0, 8.311, -1.348], [-2.078, 12.467, 0.0], [-6.233, 8.311, 0.0], [-6.233, 12.467, 0.0], [2.078, 8.311, 0.0], [-2.078, 4.156, 0.0], [-2.078, 8.311, 0.0], [-2.078, 10.389, 1.603], [-6.233, 6.233, 1.603], [-6.233, 10.389, 1.603], [2.078, 6.233, 1.603], [2.078, 10.389, 1.603], [-2.078, 6.233, 1.603], [0.0, 10.389, 3.206], [-4.156, 6.233, 3.206], [-4.156, 10.389, 3.206], [-4.156, 14.545, 3.206], [0.0, 2.078, 3.206], [0.0, 6.233, 3.206], [0.0, 12.467, 4.554], [-4.156, 8.311, 4.554], [-4.156, 12.467, 4.554], [0.0, 0.0, 4.554], [0.0, 4.156, 4.554], [0.0, 8.311, 4.554], [-2.108, 12.601, 5.919], [-6.23, 8.324, 5.958], [-6.222, 12.484, 5.966], [2.093, 8.246, 5.83], [-2.068, 4.06, 5.848], [-2.097, 8.355, 5.894], [-2.185, 6.172, 7.324], [-1.857, 1.956, 7.423], [-2.05, 10.5, 7.435], [2.202, 6.294, 7.574], [-6.23, 10.401, 7.598], [-2.384, 14.629, 7.673], [-0.107, 6.192, 8.86], [0.14, 10.327, 8.864], [-4.223, 6.03, 8.976], [-4.048, 10.408, 9.191], [0.03, 1.92, 9.276], [-4.312, 14.638, 9.493], [-3.967, 8.158, 10.105], [-0.26, 8.263, 10.126], [-0.034, 4.155, 10.204], [-3.882, 3.992, 10.33], [4.065, 8.398, 11.178], [-3.972, 11.461, 11.458], [-2.164, 7.884, 11.736], [-1.909, 4.37, 11.75], [1.768, 4.438, 11.774], [-2.693, 13.693, 11.815], [1.403, 7.947, 11.797], [-5.617, 8.166, 11.828], [-1.018, 10.92, 11.86], [-0.592, 9.006, 13.654], [-3.793, 8.967, 13.711], [-0.244, 3.488, 13.691], [-2.014, 6.225, 13.715], [-5.23, 6.251, 13.786], [-3.417, 3.44, 13.721], [1.18, 6.204, 13.774], [2.569, 8.974, 13.783], [-6.916, 9.018, 13.811], [-4.092, 14.527, 13.842], [-2.405, 11.825, 13.821], [-5.489, 11.775, 13.851], [-3.61, 7.16, 14.9], [0.91, 9.946, 14.886], [-0.493, 7.129, 14.869], [-2.236, 9.911, 14.886], [-0.843, 12.691, 14.943], [-6.75, 7.182, 14.966], [-1.858, 4.378, 14.926], [2.606, 7.187, 14.97], [-0.156, 1.676, 14.969], [-5.363, 9.933, 14.966], [-3.994, 12.732, 15.017], [1.221, 4.376, 14.993], [-2.087, 8.089, 16.177], [-3.499, 5.338, 16.176], [-1.755, 2.542, 16.212], [-5.207, 8.099, 16.221], [-0.697, 10.85, 16.202], [-0.358, 5.333, 16.212], [1.001, 8.122, 16.182], [-2.444, 13.655, 16.256], [-3.829, 10.868, 16.223], [-4.178, 16.401, 16.247], [-5.575, 13.667, 16.268], [-6.967, 10.868, 16.266], [-3.689, 9.017, 17.523], [-1.977, 6.265, 17.514], [-0.252, 3.498, 17.528], [-6.81, 9.028, 17.551], [-5.078, 6.263, 17.538], [-3.364, 3.492, 17.516], [2.513, 9.037, 17.536], [-4.052, 14.575, 17.567], [-2.305, 11.79, 17.532], [-0.594, 9.028, 17.516], [1.129, 6.271, 17.536], [-5.43, 11.798, 17.554], [-6.697, 7.205, 18.88], [-0.812, 12.735, 18.869], [0.914, 9.966, 18.866], [2.64, 7.205, 18.873], [-3.925, 12.729, 18.881], [-2.197, 9.966, 18.858], [-0.46, 7.198, 18.859], [1.262, 4.406, 18.881], [-5.306, 9.959, 18.872], [-3.564, 7.171, 18.86], [-1.851, 4.43, 18.84], [-0.121, 1.643, 18.88], [-5.173, 8.12, 20.12], [-3.441, 5.353, 20.126], [-1.718, 2.582, 20.117], [-4.144, 16.435, 20.127], [-2.4, 13.664, 20.121], [-0.674, 10.889, 20.122], [1.054, 8.131, 20.118], [-5.527, 13.669, 20.125], [-3.786, 10.89, 20.122], [-2.059, 8.131, 20.121], [-0.34, 5.356, 20.114], [-6.915, 10.893, 20.129], [-3.994, 14.599, 21.372], [-2.264, 11.814, 21.366], [-0.532, 9.048, 21.377], [1.178, 6.29, 21.37], [-5.384, 11.818, 21.373], [-3.663, 9.061, 21.37], [-1.918, 6.287, 21.38], [-0.207, 3.528, 21.385], [-6.778, 9.069, 21.376], [-5.047, 6.287, 21.38], [-3.306, 3.524, 21.376], [2.574, 9.047, 21.389], [-6.658, 7.218, 22.7], [-0.755, 12.756, 22.714], [0.975, 9.999, 22.713], [2.694, 7.219, 22.71], [-3.88, 12.759, 22.69], [-2.136, 9.984, 22.702], [-0.414, 7.215, 22.712], [1.308, 4.44, 22.701], [-5.275, 9.985, 22.704], [-3.528, 7.205, 22.717], [-1.804, 4.438, 22.724], [-0.088, 1.681, 22.728]]}}, {"contact_face": "(100)", "contact_strains_percent": [-1.8, -1.8], "area_angstrom2": 86.3, "formula": "C48Al20As45In20Ta54", "electron_barrier_eV": 0.59, "hole_barrier_eV": 0.77, "interface_energy_J_per_m2": 1.41, "rough_electron_barriers_at_the_semiconductors_upper_and_lower_faces_from_the_field_in_its_middle_eV": [0.54, 0.64], "k_mesh": [4, 4, 1], "largest_force_eV_per_angstrom": 0.101, "relaxation_settled": true, "thickest_mixed_layer_angstrom": 0.0, "contact_atoms": 102, "contact_atoms_over_3.6_angstrom_from_the_semiconductors": 71, "structure_from_the_learned_potential": {"lattice_angstrom": [[4.156, 8.311, 0.0], [-8.311, 4.156, 0.0], [0.116, -0.751, 38.939]], "species": ["C", "C", "C", "C", "C", "C", "C", "C", "C", "Ta", "Ta", "Ta", "Ta", "Ta", "Ta", "Ta", "Ta", "Ta", "Ta", "Ta", "Ta", "Ta", "Ta", "Ta", "Ta", "Ta", "Ta", "C", "C", "C", "C", "C", "As", "As", "As", "As", "As", "In", "In", "In", "In", "In", "As", "As", "As", "As", "As", "Al", "Al", "Al", "Al", "Al", "As", "As", "As", "As", "As", "In", "In", "In", "In", "In", "As", "As", "As", "As", "As", "Al", "Al", "Al", "Al", "Al", "As", "As", "As", "As", "As", "In", "In", "In", "In", "In", "As", "As", "As", "As", "As", "Al", "Al", "Al", "Al", "Al", "As", "As", "As", "As", "As", "In", "In", "In", "In", "In", "As", "As", "As", "As", "As", "Al", "Al", "Al", "Al", "Al", "As", "As", "As", "As", "As", "C", "C", "Ta", "Ta", "C", "C", "C", "C", "Ta", "Ta", "Ta", "C", "Ta", "Ta", "Ta", "Ta", "Ta", "Ta", "Ta", "Ta", "Ta", "Ta", "Ta", "Ta", "C", "C", "C", "Ta", "C", "C", "C", "C", "C", "C", "C", "C", "C", "C", "C", "C", "C", "C", "C", "Ta", "Ta", "Ta", "Ta", "Ta", "Ta", "Ta", "Ta", "Ta", "C", "C", "C", "C", "C", "C", "C", "C", "C", "Ta", "Ta", "Ta", "Ta", "Ta", "Ta", "Ta", "Ta", "Ta"], "cartesian_positions_angstrom": [[1.948, 5.594, -15.987], [-2.216, 11.131, -15.942], [0.557, 2.81, -15.966], [-3.585, 8.361, -15.959], [-4.966, 5.556, -15.96], [-2.205, 4.201, -15.969], [3.343, 8.344, -15.923], [-0.813, 6.957, -15.937], [0.574, 9.728, -15.895], [-5.668, 7.656, -16.096], [-1.491, 9.036, -16.073], [-1.516, 2.091, -16.087], [1.252, 7.688, -16.066], [-4.287, 10.423, -16.011], [-2.892, 6.318, -16.023], [-4.279, 3.446, -16.004], [-0.103, 4.884, -16.021], [-7.074, 4.905, -16.004], [-4.93, 5.527, -13.88], [0.614, 2.873, -13.864], [-3.635, 8.352, -13.853], [-2.211, 4.252, -13.88], [-2.204, 11.116, -13.819], [1.951, 5.558, -13.867], [-0.847, 6.894, -13.786], [3.392, 8.302, -13.761], [0.514, 9.767, -13.761], [-4.288, 10.417, -13.757], [-0.133, 4.898, -13.758], [-4.277, 3.507, -13.72], [-2.904, 6.264, -13.724], [-7.013, 4.901, -13.571], [-1.481, 2.178, -12.436], [-1.617, 8.973, -12.294], [1.308, 7.565, -12.276], [-5.678, 7.762, -12.188], [-7.307, 4.16, -11.59], [-1.985, 5.661, -10.435], [1.994, 5.943, -10.284], [-2.072, 10.372, -10.148], [-6.241, 6.154, -10.108], [-2.027, 2.792, -9.973], [-0.058, 6.202, -8.645], [-4.029, 6.224, -8.711], [-4.232, 10.356, -8.672], [-4.141, 2.121, -8.597], [0.026, 2.146, -8.49], [-4.167, 4.211, -7.249], [-4.14, 8.274, -7.298], [-0.024, -0.011, -7.263], [0.03, 4.219, -7.172], [0.014, 8.29, -7.299], [-6.251, 4.155, -5.918], [-6.183, 8.315, -5.893], [2.066, 8.305, -5.92], [-2.086, 4.161, -5.894], [-2.065, 8.31, -5.942], [-2.078, 10.389, -4.298], [-6.233, 6.233, -4.298], [2.078, 6.233, -4.298], [-2.078, 2.078, -4.298], [-2.078, 6.233, -4.298], [-4.156, 2.078, -2.695], [-4.156, 6.233, -2.695], [-4.156, 10.389, -2.695], [0.0, 2.078, -2.695], [0.0, 6.233, -2.695], [-4.156, 4.156, -1.348], [-4.156, 8.311, -1.348], [0.0, 0.0, -1.348], [0.0, 4.156, -1.348], [0.0, 8.311, -1.348], [-6.233, 4.156, 0.0], [-6.233, 8.311, 0.0], [2.078, 8.311, 0.0], [-2.078, 4.156, 0.0], [-2.078, 8.311, 0.0], [-2.078, 10.389, 1.603], [-6.233, 6.233, 1.603], [2.078, 6.233, 1.603], [-2.078, 2.078, 1.603], [-2.078, 6.233, 1.603], [-4.156, 2.078, 3.206], [-4.156, 6.233, 3.206], [-4.156, 10.389, 3.206], [0.0, 2.078, 3.206], [0.0, 6.233, 3.206], [-4.156, 4.156, 4.554], [-4.156, 8.311, 4.554], [0.0, 0.0, 4.554], [0.0, 4.156, 4.554], [0.0, 8.311, 4.554], [-6.234, 4.21, 5.915], [-6.25, 8.25, 5.912], [2.077, 8.304, 5.898], [-2.062, 4.205, 5.912], [-2.078, 8.245, 5.914], [-2.08, 10.382, 7.405], [-1.875, 2.103, 7.447], [1.871, 6.194, 7.448], [-2.138, 6.222, 7.617], [-6.182, 6.234, 7.618], [-4.036, 2.134, 8.847], [-4.277, 10.305, 8.848], [-0.085, 6.201, 9.269], [0.08, 2.086, 9.274], [-4.158, 6.223, 9.374], [0.051, 8.486, 10.28], [-4.211, 12.263, 10.281], [-4.092, 3.96, 10.47], [-4.229, 8.48, 10.476], [-0.004, 4.144, 10.739], [-6.272, 3.324, 11.488], [-2.045, 9.109, 11.488], [2.075, 8.294, 11.634], [-2.181, 3.613, 12.254], [2.166, 4.674, 12.254], [0.67, 2.051, 13.836], [-0.683, 6.231, 13.84], [-1.401, 1.34, 13.884], [1.389, 6.943, 13.889], [3.508, 7.588, 13.951], [0.634, 9.004, 13.952], [-3.49, 7.57, 13.965], [-4.835, 4.866, 13.972], [-0.004, 4.142, 13.968], [-1.395, 8.27, 14.032], [-6.929, 4.17, 14.037], [-2.083, 10.374, 14.142], [-5.55, 6.864, 14.081], [-2.774, 5.575, 14.082], [-4.088, 9.7, 14.128], [-4.235, 2.737, 14.131], [0.641, 2.076, 16.178], [-0.659, 6.203, 16.179], [3.437, 7.62, 16.233], [0.704, 8.968, 16.233], [-4.847, 4.828, 16.28], [-3.478, 7.605, 16.277], [-2.071, 3.428, 16.293], [2.056, 4.848, 16.292], [-1.407, 1.36, 16.108], [1.389, 6.915, 16.11], [-0.008, 4.14, 16.099], [-2.084, 10.371, 16.358], [-5.566, 6.905, 16.177], [-1.396, 8.283, 16.202], [-6.931, 4.148, 16.206], [-2.762, 5.526, 16.179], [-4.164, 9.682, 16.205], [-4.162, 2.747, 16.211], [-3.472, 7.602, 18.506], [-0.698, 6.216, 18.467], [2.067, 4.832, 18.475], [-4.857, 4.83, 18.511], [-2.085, 3.445, 18.48], [0.682, 2.061, 18.466], [-2.086, 10.373, 18.556], [0.685, 8.987, 18.502], [3.455, 7.602, 18.498], [-4.162, 2.752, 18.42], [-1.387, 1.361, 18.394], [-6.939, 4.147, 18.43], [-1.387, 8.287, 18.428], [1.374, 6.919, 18.394], [-4.163, 9.682, 18.413], [-2.773, 5.531, 18.392], [-0.008, 4.137, 18.356], [-5.553, 6.901, 18.392], [-2.778, 5.521, 20.669], [-0.01, 4.135, 20.646], [-5.552, 6.904, 20.66], [-4.162, 2.749, 20.688], [-1.392, 1.363, 20.667], [-6.935, 4.141, 20.71], [-1.391, 8.286, 20.687], [1.375, 6.907, 20.671], [-4.167, 9.674, 20.676], [0.685, 8.99, 20.784], [3.462, 7.589, 20.773], [-2.088, 10.373, 20.772], [-0.702, 6.2, 20.754], [2.064, 4.832, 20.74], [-3.471, 7.599, 20.762], [-2.084, 3.45, 20.748], [0.681, 2.066, 20.763], [-4.847, 4.822, 20.764]]}, "structure_relaxed_in_r2scan": {"lattice_angstrom": [[4.156, 8.311, 0.0], [-8.311, 4.156, 0.0], [0.276, -0.803, 38.898]], "species": ["C", "C", "C", "C", "C", "C", "C", "C", "C", "Ta", "Ta", "Ta", "Ta", "Ta", "Ta", "Ta", "Ta", "Ta", "Ta", "Ta", "Ta", "Ta", "Ta", "Ta", "Ta", "Ta", "Ta", "C", "C", "C", "C", "C", "As", "As", "As", "As", "As", "In", "In", "In", "In", "In", "As", "As", "As", "As", "As", "Al", "Al", "Al", "Al", "Al", "As", "As", "As", "As", "As", "In", "In", "In", "In", "In", "As", "As", "As", "As", "As", "Al", "Al", "Al", "Al", "Al", "As", "As", "As", "As", "As", "In", "In", "In", "In", "In", "As", "As", "As", "As", "As", "Al", "Al", "Al", "Al", "Al", "As", "As", "As", "As", "As", "In", "In", "In", "In", "In", "As", "As", "As", "As", "As", "Al", "Al", "Al", "Al", "Al", "As", "As", "As", "As", "As", "C", "C", "Ta", "Ta", "C", "C", "C", "C", "Ta", "Ta", "Ta", "C", "Ta", "Ta", "Ta", "Ta", "Ta", "Ta", "Ta", "Ta", "Ta", "Ta", "Ta", "Ta", "C", "C", "C", "Ta", "C", "C", "C", "C", "C", "C", "C", "C", "C", "C", "C", "C", "C", "C", "C", "Ta", "Ta", "Ta", "Ta", "Ta", "Ta", "Ta", "Ta", "Ta", "C", "C", "C", "C", "C", "C", "C", "C", "C", "Ta", "Ta", "Ta", "Ta", "Ta", "Ta", "Ta", "Ta", "Ta"], "cartesian_positions_angstrom": [[1.794, 5.666, -15.994], [-2.366, 11.207, -15.965], [0.398, 2.89, -15.976], [-3.744, 8.436, -15.978], [-5.121, 5.628, -15.961], [-2.359, 4.281, -15.973], [3.185, 8.403, -15.955], [-0.968, 7.018, -15.939], [0.414, 9.818, -15.875], [-5.823, 7.713, -16.045], [-1.636, 9.11, -16.026], [-1.68, 2.163, -16.027], [1.082, 7.777, -16.006], [-4.446, 10.485, -16.001], [-3.058, 6.39, -16.012], [-4.423, 3.535, -15.997], [-0.259, 4.941, -16.0], [-7.23, 4.996, -16.013], [-5.086, 5.609, -13.844], [0.414, 2.915, -13.872], [-3.777, 8.454, -13.87], [-2.363, 4.34, -13.855], [-2.372, 11.195, -13.84], [1.808, 5.627, -13.886], [-1.016, 6.969, -13.752], [3.245, 8.368, -13.788], [0.34, 9.871, -13.704], [-4.443, 10.51, -13.773], [-0.283, 4.973, -13.76], [-4.444, 3.597, -13.716], [-3.062, 6.332, -13.689], [-7.186, 4.957, -13.588], [-1.673, 2.248, -12.439], [-1.754, 9.095, -12.296], [1.168, 7.622, -12.243], [-5.878, 7.837, -12.156], [-7.308, 4.258, -11.545], [-1.976, 5.678, -10.615], [2.015, 5.998, -10.269], [-2.035, 10.484, -10.103], [-6.211, 6.2, -10.051], [-2.034, 2.84, -9.91], [-0.089, 6.175, -8.675], [-3.974, 6.214, -8.716], [-4.209, 10.352, -8.639], [-4.128, 2.104, -8.53], [0.027, 2.114, -8.458], [-4.162, 4.215, -7.235], [-4.131, 8.25, -7.295], [-0.03, -0.024, -7.24], [0.03, 4.203, -7.18], [0.01, 8.25, -7.3], [-6.251, 4.156, -5.902], [-6.182, 8.317, -5.89], [2.059, 8.3, -5.904], [-2.081, 4.165, -5.879], [-2.065, 8.304, -5.923], [-2.078, 10.389, -4.298], [-6.233, 6.233, -4.298], [2.078, 6.233, -4.298], [-2.078, 2.078, -4.298], [-2.078, 6.233, -4.298], [-4.156, 2.078, -2.695], [-4.156, 6.233, -2.695], [-4.156, 10.389, -2.695], [0.0, 2.078, -2.695], [0.0, 6.233, -2.695], [-4.156, 4.156, -1.348], [-4.156, 8.311, -1.348], [0.0, 0.0, -1.348], [0.0, 4.156, -1.348], [0.0, 8.311, -1.348], [-6.233, 4.156, 0.0], [-6.233, 8.311, 0.0], [2.078, 8.311, 0.0], [-2.078, 4.156, 0.0], [-2.078, 8.311, 0.0], [-2.078, 10.389, 1.603], [-6.233, 6.233, 1.603], [2.078, 6.233, 1.603], [-2.078, 2.078, 1.603], [-2.078, 6.233, 1.603], [-4.156, 2.078, 3.206], [-4.156, 6.233, 3.206], [-4.156, 10.389, 3.206], [0.0, 2.078, 3.206], [0.0, 6.233, 3.206], [-4.156, 4.156, 4.554], [-4.156, 8.311, 4.554], [0.0, 0.0, 4.554], [0.0, 4.156, 4.554], [0.0, 8.311, 4.554], [-6.235, 4.211, 5.907], [-6.248, 8.254, 5.904], [2.078, 8.312, 5.897], [-2.063, 4.212, 5.904], [-2.076, 8.256, 5.908], [-2.077, 10.389, 7.405], [-1.878, 2.114, 7.445], [1.88, 6.197, 7.444], [-2.133, 6.231, 7.613], [-6.18, 6.235, 7.612], [-4.04, 2.158, 8.84], [-4.27, 10.31, 8.841], [-0.079, 6.213, 9.244], [0.08, 2.098, 9.248], [-4.158, 6.233, 9.348], [0.074, 8.493, 10.262], [-4.228, 12.285, 10.266], [-4.06, 3.984, 10.471], [-4.253, 8.483, 10.469], [-0.003, 4.157, 10.72], [-6.266, 3.343, 11.44], [-2.044, 9.112, 11.437], [2.077, 8.31, 11.613], [-2.14, 3.706, 12.178], [2.136, 4.613, 12.186], [0.67, 2.072, 13.844], [-0.677, 6.234, 13.846], [-1.387, 1.334, 13.915], [1.376, 6.977, 13.914], [3.503, 7.6, 13.956], [0.645, 9.02, 13.953], [-3.48, 7.6, 13.944], [-4.837, 4.863, 13.937], [0.0, 4.154, 14.038], [-1.405, 8.281, 14.025], [-6.913, 4.182, 14.03], [-2.084, 10.385, 14.115], [-5.537, 6.864, 14.053], [-2.784, 5.594, 14.053], [-4.07, 9.723, 14.086], [-4.254, 2.74, 14.09], [0.659, 2.111, 16.198], [-0.672, 6.2, 16.198], [3.444, 7.618, 16.201], [0.7, 9.008, 16.202], [-4.83, 4.836, 16.242], [-3.488, 7.623, 16.239], [-2.085, 3.438, 16.226], [2.079, 4.865, 16.231], [-1.384, 1.369, 16.156], [1.374, 6.936, 16.158], [-0.003, 4.157, 16.144], [-2.08, 10.38, 16.277], [-5.549, 6.906, 16.173], [-1.381, 8.288, 16.214], [-6.935, 4.172, 16.213], [-2.769, 5.554, 16.175], [-4.155, 9.708, 16.187], [-4.168, 2.756, 16.191], [-3.455, 7.604, 18.459], [-0.694, 6.24, 18.45], [2.056, 4.853, 18.426], [-4.865, 4.856, 18.463], [-2.072, 3.463, 18.437], [0.686, 2.063, 18.446], [-2.082, 10.392, 18.496], [0.684, 8.988, 18.478], [3.462, 7.629, 18.465], [-4.141, 2.766, 18.394], [-1.399, 1.391, 18.407], [-6.93, 4.147, 18.422], [-1.396, 8.327, 18.436], [1.395, 6.922, 18.403], [-4.174, 9.688, 18.392], [-2.774, 5.524, 18.383], [-0.004, 4.145, 18.362], [-5.551, 6.946, 18.398], [-2.767, 5.53, 20.667], [-0.018, 4.166, 20.644], [-5.543, 6.927, 20.659], [-4.157, 2.782, 20.665], [-1.386, 1.392, 20.683], [-6.935, 4.145, 20.7], [-1.4, 8.312, 20.682], [1.385, 6.917, 20.688], [-4.161, 9.706, 20.65], [0.681, 9.003, 20.75], [3.444, 7.619, 20.742], [-2.064, 10.37, 20.712], [-0.697, 6.254, 20.729], [2.062, 4.833, 20.7], [-3.477, 7.623, 20.712], [-2.077, 3.453, 20.725], [0.7, 2.083, 20.722], [-4.854, 4.859, 20.722]]}}], "notes_on_the_results": {"notes": ["in cells 1 and 2 the two interfaces together are rich in the semiconductor's anions, as the search could choose among a face's endings and add atoms; a real contact with fewer to draw on could have another barrier", "the search could add or remove atoms at the chemical potentials given, as if from a reservoir, and the interface energy includes what that gained; had the two crystals been their only source, with pure elements left over or the alloy's proportions shifted, the same cells would give 2.07 J/m², or less if those elements reacted in turn", "along (001) this ordered alloy is a stack of pure planes, and the search tried only three of each face's four endings, so which parent compound's layer meets the contact, and a surplus of up to a plane, may come from that limit or from only a slight preference"]}, "run_times": ["structure search with the learned potential PET-MAD, 6 runs (105 to 236 atoms): 425 to 866 s each on 16 vCPUs (AMD EPYC, Intel Xeon).", "r²SCAN relaxation in our DFT code (236 atoms): 872 s on 60 vCPUs (AMD EPYC).", "r²SCAN single point in our DFT code (236 atoms): 426 s on 60 vCPUs (AMD EPYC).", "r²SCAN relaxation in our DFT code (187 atoms): 627 s on 16 vCPUs (Intel Xeon).", "r²SCAN single point in our DFT code (187 atoms): 247 s on 60 vCPUs (AMD EPYC)."]}